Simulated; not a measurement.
{"material": "amorphous SiO₂/largely crystalline HfO₂ with an oxide layer of 50% Dy and 50% Ge", "family": "dipole layers between amorphous silica and largely crystalline hafnia", "design": {"dopant": "Ge", "codopant": "Dy", "share": 50}, "added_cations_1e14_per_cm2": {"Dy": 3.63, "Ge": 3.63}, "method": "Learned potentials made this structure. NEP89 quenched the two films, and PET-MAD relaxed them, and then, with every mass set to 25 u, melted the middle of the stack at 5000 K, held it at 3200 K for 4.5 ps, cooled it to 1400 K in 9 ps and then to 100 K, and relaxed it. r²SCAN in our DFT code at 500 eV (PAW, Γ point, dipole correction) then relaxed it for up to 12 steps, towards 0.12 eV/Å. Atoms tagged 0 stayed where the potentials put them, and those tagged 2 moved as one body. The undoped stacks' and crystalline oxides' values were calculated beforehand in our DFT code, with the same PAW files. A threshold shift is the vacuum step of a blank, which is the same stack with a layer of HfO₂, less this stack's. The learned potential is poor for open 4f shells, so it melted Y in place of Dy, and only the DFT relaxation tells the two apart. There Dy is trivalent, with its 4f electrons held in the core, so their levels are left out of the gap.", "check_against_measurements": "This method missed its check: for six elements, differences between mean shifts were 0.32 V off, where 0.25 was allowed and predicting no change gives 0.44. That supports a large change's direction, and not its size. The other quantities are unchecked. Measured with Dy alone, in other stacks: about −0.25 V from a 1 nm cap, of which an unknown share reached the interface (Van Elshocht et al., Journal of Vacuum Science and Technology B 27, 209, 2009). No measured shift was compared for Ge.", "limits": "There is no silicon channel, gate metal or fixed charge, and the layer was put at the interface by hand. The potentials have no explicit long-range electrostatics. PET-MAD's energies favour large dipoles more than r²SCAN's do, so it probably exaggerates differences between layers. The slab's free faces can set its gap. The melt's height is fixed by an assumed volume for each oxide, which the added thickness mostly repeats.", "note": "This is one small glass. Its step scatters from glass to glass by 0.6 to 1.2 V, depending on the layer, so only the mean of many is a prediction. A state's shares are as our DFT code divides it among the atoms, and another division would give other shares.", "caution": "Some of these results are doubtful; see the notes after them.", "zero_of_the_shifts": "The blank only adds HfO₂ to HfO₂, which should shift nothing, yet its vacuum step lies 0.26 ± 0.05 V from that of the stack with no layer, for an unknown cause. So the zero of these shifts is unsure by about that much, and those from the blank were mostly more negative than the measured ones. This layer's mean shift is negative from the blank and positive from the stack with no layer, so the calculation doesn't show which way it moves a threshold.", "threshold_shift_of_all_cells_V": {"mean": -0.188, "standard_error": 0.068, "cells": 127, "mean_from_the_stack_with_no_layer": 0.074}, "r2SCAN": {"vacuum_step_hafnia_less_silica_eV": -0.945, "slab_gap_eV": 4.101, "highest_filled_state_shares": {"O": 0.95, "Si": 0.0, "Hf": 0.04, "Dy": 0.01, "Ge": 0.0}, "lowest_empty_state_shares": {"O": 0.62, "Si": 0.06, "Hf": 0.13, "Dy": 0.04, "Ge": 0.15}, "threshold_shift_V": -0.062, "largest_force_left_eV_per_angstrom": 0.072, "dopants": {"Dy": {"effective_coordination_number": 5.58, "oxygen_bond_angstrom": 2.27, "share_of_its_oxygens_on_Si": 0.18, "share_of_its_oxygens_on_Hf": 0.71}, "Ge": {"effective_coordination_number": 3.98, "oxygen_bond_angstrom": 1.746, "share_of_its_oxygens_on_Si": 0.6, "share_of_its_oxygens_on_Hf": 0.2}}, "Si_O_Si_bridges": 42, "oxygens_on_one_Si": 12, "O_O_bonds": 0}, "structure_from_the_learned_potentials": {"cell_angstrom": [10.5, 10.5, 29.0], "elements": "O Si O Si O O O O O O Si O Si O O O O Si O Si O O O Si O O Si O O O O Si Si Si O O Si O Si O O O O O O O Si Si Si O Si O Si Si O Si O O O O Si O Si Si O O O O O O Si O O Hf O O Hf Hf Hf Hf O Hf O O Hf O Hf Hf Hf Hf O Hf O O O Hf O O Hf Hf O O O O O O O O O O O Hf Hf O O O O O Hf O Hf Hf O Hf Hf O O O Hf O O O O O O O Hf O O O O O O O O O Dy Ge O Dy O O O O O Dy O Dy Ge O Ge O O O Ge O", "tags": "0111001110100100101001000110011000001110001100011101000001111011111110112112122221121222211112211221122221221212112122212112111222211211111212111111111111111111111111", "positions_angstrom": [[3.092, 1.121, 7.52], [2.257, 1.445, 12.91], [5.376, 5.601, 9.723], [6.472, 8.591, 11.022], [2.183, 6.984, 5.728], [3.866, 6.94, 7.769], [1.764, 2.397, 9.359], [9.844, 8.662, 9.15], [5.246, 9.805, 13.689], [9.058, 6.115, 8.438], [4.951, 0.259, 12.406], [5.565, 9.463, 7.361], [1.804, 0.98, 8.485], [0.174, 6.685, 10.558], [3.583, 2.873, 5.706], [0.832, 9.074, 6.367], [10.224, 9.748, 11.534], [8.568, 6.41, 6.927], [1.38, 10.313, 9.556], [7.041, 9.083, 7.923], [3.903, 4.361, 8.003], [1.148, 1.899, 11.808], [1.005, 6.893, 8.04], [4.42, 4.039, 6.488], [9.868, 6.897, 6.038], [8.483, 7.575, 14.825], [8.22, 1.056, 14.585], [9.535, 0.22, 5.359], [8.294, 2.97, 7.988], [9.227, 0.74, 9.604], [5.221, 7.604, 11.34], [8.001, 0.454, 5.892], [0.483, 0.132, 6.094], [3.167, 1.306, 5.914], [6.786, 10.088, 5.154], [8.024, 4.979, 6.305], [5.736, 4.936, 13.499], [6.777, 3.917, 12.791], [6.957, 2.452, 12.145], [7.524, 7.674, 7.169], [7.779, 2.079, 5.713], [0.487, 0.898, 7.54], [6.99, 8.713, 9.488], [9.47, 5.885, 12.68], [7.997, 10.326, 7.421], [5.934, 3.531, 6.695], [3.774, 6.914, 6.125], [8.644, 2.286, 9.479], [0.868, 2.959, 10.613], [5.52, 1.772, 12.415], [7.532, 3.424, 6.637], [4.555, 5.249, 12.403], [3.947, 5.738, 8.876], [5.308, 9.598, 5.764], [4.627, 8.132, 5.413], [0.841, 7.464, 6.516], [4.285, 0.281, 5.347], [7.42, 2.422, 10.577], [3.36, 0.463, 12.177], [2.709, 4.908, 16.444], [10.284, 10.03, 9.929], [4.343, 5.45, 5.66], [10.248, 7.069, 9.082], [4.601, 6.145, 11.073], [9.857, 3.153, 10.078], [6.601, 6.292, 13.619], [5.099, 4.66, 14.971], [3.136, 6.111, 10.255], [5.824, 10.057, 11.242], [1.712, 0.873, 5.282], [0.409, 5.774, 11.856], [8.016, 1.696, 13.109], [3.759, 3.116, 21.84], [6.472, 8.451, 18.314], [10.471, 3.706, 17.785], [8.96, 8.363, 23.794], [9.64, 7.434, 16.41], [10.256, 3.112, 23.422], [2.345, 8.364, 22.322], [5.008, 3.112, 23.424], [6.48, 10.112, 22.032], [9.089, 10.126, 19.745], [2.607, 8.401, 20.256], [9.009, 6.611, 21.836], [10.307, 1.916, 17.091], [8.959, 1.365, 23.794], [10.256, 6.611, 23.422], [10.258, 10.111, 23.423], [7.594, 1.362, 22.319], [9.335, 3.257, 19.711], [10.456, 4.908, 19.957], [3.924, 3.004, 19.709], [2.839, 6.755, 18.201], [9.008, 10.111, 21.837], [3.711, 8.365, 23.798], [4.146, 6.522, 19.767], [1.327, 0.351, 13.777], [3.71, 4.869, 23.798], [2.344, 4.865, 22.323], [1.469, 8.263, 18.584], [8.004, 2.912, 18.21], [0.901, 4.862, 23.844], [3.71, 1.365, 23.797], [8.96, 4.864, 23.795], [1.231, 6.614, 22.033], [5.2, 1.397, 20.018], [9.01, 3.112, 21.836], [6.153, 8.361, 23.842], [2.693, 1.302, 20.237], [6.482, 3.112, 22.034], [6.889, 0.664, 15.464], [5.008, 10.111, 23.423], [1.636, 4.872, 18.242], [7.811, 8.323, 20.116], [6.152, 1.362, 23.845], [5.487, 6.568, 17.985], [1.231, 3.112, 22.035], [1.231, 10.114, 22.034], [7.595, 4.862, 22.319], [8.192, 6.936, 17.873], [2.343, 1.363, 22.323], [9.296, 6.615, 19.691], [7.862, 1.313, 20.229], [7.594, 8.363, 22.319], [3.886, 10.181, 19.692], [0.418, 8.456, 14.058], [9.056, 1.989, 15.578], [3.759, 10.113, 21.839], [5.007, 6.611, 23.422], [6.48, 6.612, 22.032], [3.76, 6.615, 21.838], [5.146, 4.746, 19.836], [5.318, 2.876, 17.866], [0.902, 8.362, 23.846], [5.395, 10.222, 18.203], [7.906, 10.101, 18.136], [6.57, 1.347, 18.56], [2.636, 4.925, 20.108], [7.943, 4.914, 20.05], [0.902, 1.361, 23.846], [10.354, 8.508, 19.788], [6.152, 4.861, 23.844], [5.112, 8.34, 19.819], [4.101, 0.544, 15.818], [2.86, 2.5, 13.915], [7.747, 8.149, 11.961], [6.634, 4.687, 18.275], [1.401, 7.037, 14.362], [0.336, 8.98, 16.904], [2.155, 10.012, 15.852], [0.234, 6.594, 18.11], [0.38, 6.203, 15.485], [10.163, 1.257, 19.035], [2.68, 9.76, 18.036], [2.79, 7.787, 15.125], [4.204, 6.462, 16.146], [1.062, 4.387, 11.34], [3.459, 2.854, 16.008], [8.155, 6.972, 13.233], [9.083, 10.227, 14.227], [5.492, 10.07, 15.409], [1.621, 6.301, 12.822], [2.648, 3.113, 18.214], [5.692, 8.531, 16.235], [10.451, 9.896, 13.223], [1.506, 1.522, 16.312]]}, "structure_after_r2SCAN": {"cell_angstrom": [10.5, 10.5, 29.0], "elements": "O Si O Si O O O O O O Si O Si O O O O Si O Si O O O Si O O Si O O O O Si Si Si O O Si O Si O O O O O O O Si Si Si O Si O Si Si O Si O O O O Si O Si Si O O O O O O Si O O Hf O O Hf Hf Hf Hf O Hf O O Hf O Hf Hf Hf Hf O Hf O O O Hf O O Hf Hf O O O O O O O O O O O Hf Hf O O O O O Hf O Hf Hf O Hf Hf O O O Hf O O O O O O O Hf O O O O O O O O O Dy Ge O Dy O O O O O Dy O Dy Ge O Ge O O O Ge O", "tags": "0111001110100100101001000110011000001110001100011101000001111011111110112112122221121222211112211221122221221212112122212112111222211211111212111111111111111111111111", "positions_angstrom": [[3.092, 1.121, 7.52], [2.386, 1.512, 12.745], [5.396, 5.655, 9.697], [6.522, 8.646, 11.001], [2.183, 6.984, 5.728], [3.866, 6.94, 7.769], [1.753, 2.418, 9.311], [9.853, 8.677, 9.082], [5.342, 9.892, 13.589], [9.058, 6.115, 8.438], [5.08, 0.36, 12.314], [5.565, 9.463, 7.361], [1.804, 0.98, 8.485], [0.182, 6.724, 10.526], [3.583, 2.873, 5.706], [0.832, 9.074, 6.367], [10.356, 9.621, 11.481], [8.568, 6.41, 6.927], [1.43, 10.297, 9.533], [7.041, 9.083, 7.923], [3.903, 4.361, 8.003], [1.171, 1.914, 11.738], [1.005, 6.893, 8.04], [4.42, 4.039, 6.488], [9.868, 6.897, 6.038], [8.672, 7.674, 14.733], [8.508, 1.183, 14.38], [9.535, 0.22, 5.359], [8.294, 2.97, 7.988], [9.296, 0.733, 9.619], [5.238, 7.698, 11.31], [8.001, 0.454, 5.892], [0.483, 0.132, 6.094], [3.167, 1.306, 5.914], [6.786, 10.088, 5.154], [8.024, 4.979, 6.305], [5.91, 4.966, 13.367], [6.932, 4.053, 12.518], [7.092, 2.524, 12.034], [7.524, 7.674, 7.169], [7.779, 2.079, 5.713], [0.487, 0.898, 7.54], [7.032, 8.695, 9.47], [9.558, 5.92, 12.658], [7.997, 10.326, 7.421], [5.934, 3.531, 6.695], [3.774, 6.914, 6.125], [8.68, 2.264, 9.437], [0.87, 2.99, 10.567], [5.695, 1.846, 12.461], [7.532, 3.424, 6.637], [4.657, 5.354, 12.386], [3.947, 5.738, 8.876], [5.308, 9.598, 5.764], [4.627, 8.132, 5.413], [0.841, 7.464, 6.516], [4.285, 0.281, 5.347], [7.41, 2.385, 10.452], [3.513, 0.592, 11.966], [3.033, 5.092, 16.117], [10.337, 10.003, 9.899], [4.343, 5.45, 5.66], [10.24, 7.082, 9.058], [4.636, 6.229, 11.041], [9.856, 3.169, 10.054], [6.726, 6.337, 13.65], [5.364, 4.561, 14.829], [3.161, 6.143, 10.254], [5.955, 10.151, 11.16], [1.712, 0.873, 5.282], [0.47, 5.817, 11.807], [8.253, 1.857, 12.931], [4.25, 3.256, 21.528], [6.934, 8.576, 18.014], [10.926, 3.856, 17.509], [9.451, 8.502, 23.483], [10.046, 7.635, 16.161], [10.747, 3.251, 23.111], [2.836, 8.504, 22.01], [5.499, 3.252, 23.112], [6.971, 10.252, 21.72], [9.568, 10.266, 19.437], [3.104, 8.519, 19.956], [9.5, 6.751, 21.525], [10.668, 2.074, 16.83], [9.45, 1.504, 23.482], [10.747, 6.751, 23.11], [10.749, 10.25, 23.112], [8.084, 1.502, 22.007], [9.814, 3.422, 19.42], [10.935, 5.057, 19.683], [4.412, 3.146, 19.394], [3.315, 6.906, 17.877], [9.499, 10.25, 21.525], [4.202, 8.504, 23.486], [4.619, 6.658, 19.456], [1.563, 0.342, 13.619], [4.201, 5.008, 23.487], [2.835, 5.005, 22.011], [1.933, 8.402, 18.327], [8.502, 3.021, 17.882], [1.392, 5.002, 23.533], [4.201, 1.505, 23.485], [9.451, 5.003, 23.484], [1.722, 6.754, 21.722], [5.681, 1.531, 19.718], [9.501, 3.252, 21.524], [6.644, 8.501, 23.531], [3.177, 1.445, 19.913], [6.973, 3.251, 21.722], [7.184, 0.848, 15.282], [5.499, 10.251, 23.112], [2.074, 5.033, 17.948], [8.284, 8.473, 19.818], [6.643, 1.501, 23.534], [5.947, 6.685, 17.676], [1.722, 3.252, 21.724], [1.722, 10.254, 21.723], [8.086, 5.002, 22.007], [8.642, 7.108, 17.611], [2.834, 1.503, 22.011], [9.764, 6.772, 19.41], [8.326, 1.434, 19.916], [8.084, 8.502, 22.008], [4.372, 10.328, 19.387], [0.624, 8.495, 14.079], [9.457, 2.087, 15.276], [4.25, 10.253, 21.527], [5.498, 6.751, 23.111], [6.971, 6.751, 21.72], [4.251, 6.754, 21.527], [5.633, 4.892, 19.549], [5.794, 3.025, 17.62], [1.393, 8.502, 23.535], [5.872, 10.368, 17.89], [8.393, 10.225, 17.813], [7.046, 1.486, 18.253], [3.113, 5.09, 19.799], [8.422, 5.044, 19.727], [1.393, 1.501, 23.535], [10.834, 8.65, 19.549], [6.643, 5.0, 23.533], [5.594, 8.476, 19.509], [4.445, 0.767, 15.658], [3.008, 2.594, 13.694], [7.791, 8.178, 11.921], [7.095, 4.813, 17.969], [1.708, 7.081, 14.222], [0.752, 9.176, 16.718], [2.542, 10.155, 15.644], [0.69, 6.761, 17.85], [0.654, 6.243, 15.311], [10.632, 1.401, 18.763], [3.152, 9.885, 17.765], [3.121, 7.868, 14.868], [4.61, 6.584, 15.872], [1.083, 4.415, 11.288], [3.786, 3.006, 15.73], [8.265, 7.035, 13.192], [9.244, 10.284, 14.026], [5.794, 10.242, 15.267], [1.744, 6.403, 12.647], [3.119, 3.292, 17.909], [6.027, 8.669, 15.994], [10.666, 9.887, 13.141], [1.863, 1.641, 16.09]]}, "notes_on_the_results": {"known_limit": "Where our DFT code holds a lanthanide's 4f shell in the core, it uses pslibrary's PAW files with an added f projector. That projector was set by agreement with VASP, so a repeat in VASP isn't wholly independent. "}, "run_times": ["melt and quench of 2 cells with the learned potential PET-MAD, 64 runs (166 atoms): 1,964 to 5,375 s each on 4 vCPUs (AMD EPYC, Intel Xeon).", "r²SCAN relaxation in our DFT code, 128 runs (166 atoms): 105 to 1,311 s each on 16 vCPUs (AMD EPYC, Intel Xeon).", "HSE06 single point in our DFT code, 4 runs (166 atoms): 472 to 553 s each on 16 vCPUs (AMD EPYC)."]}